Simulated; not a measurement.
{"formula": "Dy2O2(CN2)", "space_group": "P-3m1", "property": "elastic stiffness", "method": {"name": "r²SCAN, from the stresses under strains of about 1% with the atoms relaxed, at 0 K", "program": "our DFT code", "known_error": "In our tests of r²SCAN on semiconductors and insulators without moments, the bulk modulus was typically 6% from the measured one (167 crystals), and the shear modulus 4%, mostly too high (57)."}, "notes": ["The constants are the independent ones, in Voigt's notation, with x along a and y in the plane of a and b.", "The first three moduli are a polycrystal's, as Hill's means of Reuss's and Voigt's bounds, and they give the sound speeds and the Debye temperature. The hydrostatic bulk modulus is a single crystal's, in the limit of zero pressure. The minimum conductivity is Cahill's estimate of what vibrations alone would carry in the same solid fully disordered, at high temperature, and isn't the crystal's.", "An elastically stable crystal can still have unstable vibrations.", "With 4f held in the core, any softening from those electrons' order or their response to a strain is left out. In our tests on 19 such crystals of trivalent lanthanides, eight of them elements, the bulk modulus was typically 4% from the measured one.", "The remaining notes are on the crystal's structure and ground state.", "Dy is calculated as trivalent, with its 4f electrons held in the core, so their moment and levels are left out. Its PAW file is pslibrary's, regenerated with an added f projector that was set by agreement with VASP.", "The gap in r²SCAN is usually too narrow, but the 4f levels that are left out, above all Pr's and Tb's, can really lie inside a wide gap, and make the real one narrower still."], "caution": "Some of these results are doubtful; see the notes after them.", "values": {"bulk_modulus_GPa": 135, "shear_modulus_GPa": 28.1, "young_modulus_GPa": 78.8, "poisson_ratio": 0.4, "elastically_stable": true, "elastic_constants_GPa": {"C11": 200, "C12": 98.0, "C13": 92.4, "C33": 254, "C44": 9.0, "C14": -3.4}, "density_g_per_cm3": 6.8, "hydrostatic_bulk_modulus_GPa": 134, "bulk_modulus_bounds_GPa": [134, 135], "shear_modulus_bounds_GPa": [17.7, 38.5], "universal_anisotropy_index": 5.9, "bulk_over_shear_modulus": 4.8, "young_moduli_along_x_y_z_GPa": [139, 139, 196], "linear_compressibilities_along_x_y_z_per_TPa": [2.76, 2.76, 1.93], "longitudinal_sound_speed_km_per_s": 5.04, "transverse_sound_speed_km_per_s": 2.03, "mean_sound_speed_km_per_s": 2.3, "debye_temperature_K": 285, "minimum_lattice_thermal_conductivity_W_per_m_K": 0.88}, "structure": {"cell": {"a": 3.705, "c": 8.156}, "sites": [["Dy", "2d", "1/3", "2/3", 0.3229], ["C", "1a", 0, 0, 0], ["O", "2d", "1/3", "2/3", 0.6026], ["N", "2c", 0, 0, 0.1504]], "relaxed_in": "r²SCAN", "starting_structure": "a calculated one from the Materials Project"}, "ground_state": {"method": "r²SCAN", "program": "our DFT code", "energy_above_hull_meV_per_atom": 0, "magnetic_order_without_4f_moments": "none"}, "notes_on_the_results": {"notes": ["The crystal is so anisotropic that its polycrystal's shear modulus, and what follows from that, is only a rough guide."]}, "run_times": {"this_property": ["Our DFT code, r²SCAN relaxation in a fixed cell for the elastic constants, 4 runs (7 atoms, 243 k-points): from 8 s (5 steps) to 12 s (4 steps) on 16 vCPUs (AMD EPYC), summing to 40 s.", "Our DFT code, r²SCAN relaxation in a fixed cell for the elastic constants (7 atoms, 243 k-points, 3 steps): 11 s on 4 vCPUs (AMD EPYC).", "Together these used 11 vCPU-minutes."]}}